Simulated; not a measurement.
{"formula": "Na6MnF8", "space_group": "Fm-3m", "property": "band gap", "method": {"name": "HSE06, without phonons or spin–orbit coupling", "program": "dft"}, "notes": ["Excitations within a partly filled d shell can absorb light far below this gap.", "The remaining notes are on the crystal's structure and ground state.", "r²SCAN+U can choose the wrong magnetic order, or give one to a crystal that really has none."], "caution": "The crystal's structure or ground state is in some doubt; see the notes after the results.", "values": {"band_gap_eV": 4.85, "gap_type": "direct", "valence_top_at": "Γ", "conduction_bottom_at": "Γ", "least_direct_gap_eV": 4.85, "sizes_of_the_largest_moments_within_atomic_spheres_μB": {"Mn": 4.25}}, "structure": {"cell": {"a": 9.233}, "sites": [["Na", "24d", 0, 0.25, 0.25], ["Mn", "4a", 0, 0, 0], ["F", "8c", 0.25, 0.25, 0.25], ["F", "24e", 0.2281, 0, 0]], "relaxed_in": "r²SCAN+U (U = 1.7 eV on Mn)", "starting_structure": "a calculated one, made by putting other elements into a structure from the Materials Project or the Crystallography Open Database and relaxing it with the learned potential PET-OMat"}, "ground_state": {"method": "r²SCAN+U", "program": "dft", "energy_above_hull_meV_per_atom": 11, "band_gap_eV": 3.74, "magnetic_order": "ferromagnetic", "kind_of_order_is_decided_in_this_method": false}, "notes_on_the_results": {"notes": ["Both edges belong to the majority spin.", "The valence bands are as high at X, to within 0.01 eV.", "The remaining notes are on the crystal's structure and ground state.", "The magnetic order is undecided, since the lowest states are too close to rank with confidence.", "The gap depends on the order: in r²SCAN+U and on the same k-points, another state, with opposed spins and no net moment, has a gap that is 0.12 eV wider."], "on_the_method": {"known_error": "We have no test on such salts of divalent manganese, and in our tests on ten ionic halides without moments, to which it gave 4 to 6 eV, HSE06 was 1.1 to 2.6 eV narrower than the measured band gap."}}, "run_times": {"this_property": ["HSE06 single point with band energies (15 atoms, 3×3×3 k-mesh, bands at 3 k-points, spin-polarised): 27 s on 16 vCPUs (Intel Xeon)."]}}